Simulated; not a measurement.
{"material": "Ag(111) on Ti-ended TiB₂(0001) (aluminium diboride structure)", "family": "metal films on borides", "design": {"metal": "Ag(111)", "substrate": "TiB2(0001):Ti"}, "interface": "Ag(111) on Ti-ended TiB₂(0001) (aluminium diboride structure)", "metal_structure": "fcc", "model": "A clean film on a clean face, at 0 K. It is strained to a common cell with at least six of its atoms to a layer, and never to a smaller one or a multiple of that, even where the two lattices match, so it usually meets the face at many different sites. The work of adhesion is the work to part them, or twice the metal's surface energy if that is less. The contact angle follows from it by the Young–Dupré equation.", "method": "r²SCAN+rVV10 with PAW at 450 eV, in the DFT code. The learned potential PET-MAD searched for the face's reconstruction and the film's placing, and DFT relaxed the lowest that it found, with the ceramic's lower half held and the film's outer layers rigid. There is no dipole correction. Each material's crystal and surface energy, and an insulator's band edges, were calculated once beforehand, and aren't among this design's timed runs.", "check_against_measurements": {"summary": "The work of adhesion was compared with published wetting, mostly read at second hand (Samsonov 1973, Passerone 2006 and 2007, and others). Nearly all is of liquid drops, whose works were divided by 0.78, the median ratio of the liquids' measured tensions to the calculated surface energies. On 18 pairs, changes were 1.21 J/m² off, against 1.36 for predicting none. All 18 were calculated to wet fully, though 13 were measured at over 90°, perhaps on oxidised faces. Each value is then twice the metal's surface energy, whatever the substrate. With one disputed pair, Cu on TiB₂, the method is no better than predicting no change. The height is unchecked. Those pairs are all on TiB₂, ZrB₂ and HfB₂, so the other borides are unchecked, as are films of Sb, Bi and compounds.", "properties": {"work of adhesion": {"bar": "missed, with an error in a change of 1.21 J/m² where at most 0.45 was allowed, and 55% of signs right where 80% were needed", "least_change_taken_as_resolved": "1.3 J/m²"}}}, "caution": "Some of these results are doubtful; see the notes after them.", "work_of_adhesion_J_per_m2": 2.48, "work_to_part_J_per_m2": 3.36, "work_to_part_before_sides_relax_J_per_m2": 3.64, "work_to_part_by_PET_MAD_J_per_m2": 3.09, "contact_angle_degrees": 0, "metal_surface_energy_J_per_m2": 1.24, "ceramic_surface_energy_mean_of_both_faces_J_per_m2": 4.68, "first_layer_above_highest_ceramic_atom_angstrom": 2.26, "first_layer_to_nearest_ceramic_atom": {"Ag–Ti": {"least_angstrom": 2.76, "mean_angstrom": 2.82}, "Ag–B": {"least_angstrom": 3.76, "mean_angstrom": 3.81}}, "area_angstrom2": 55.4, "film_principal_strains": [0.0489, 0.0489], "angle_as_laid_between_film_shortest_in_plane_bond_and_face_shortest_repeat_degrees": 21.8, "k_mesh": [4, 4, 1], "structure_relaxed_by_PET_MAD": {"cell_angstrom": [[-7.556, 2.618, 0.0], [-6.045, -5.235, 0.0], [0.0, 0.0, 28.364]], "elements": ["Ti", "Ti", "Ti", "Ti", "Ti", "Ti", "Ti", "B", "B", "B", "B", "B", "B", "B", "B", "B", "B", "B", "B", "B", "B", "Ti", "Ti", "Ti", "Ti", "Ti", "Ti", "Ti", "B", "B", "B", "B", "B", "B", "B", "B", "B", "B", "B", "B", "B", "B", "Ti", "Ti", "Ti", "Ti", "Ti", "Ti", "Ti", "B", "B", "B", "B", "B", "B", "B", "B", "B", "B", "B", "B", "B", "B", "Ag", "Ag", "Ag", "Ag", "Ag", "Ag", "Ag", "Ag", "Ag", "Ag", "Ag", "Ag", "Ag", "Ag", "Ag", "Ag", "Ag", "Ag", "Ag", "Ag", "Ag", "Ag", "Ag", "Ag", "Ag", "Ag", "Ag", "Ag"], "positions_angstrom": [[-10.574, -2.63, 13.422], [-9.073, -0.002, 13.443], [-7.568, -2.61, 13.422], [-6.034, -0.006, 13.439], [-4.53, -2.62, 13.427], [-3.009, 0.01, 13.426], [-7.549, 2.623, 13.444], [-4.532, 0.87, 11.88], [-9.069, -1.742, 11.88], [-7.552, -4.361, 11.882], [-6.044, -1.744, 11.883], [-12.09, -1.746, 11.883], [-3.02, -1.744, 11.883], [-7.555, 0.873, 11.889], [-9.066, -3.49, 11.864], [-7.556, -0.87, 11.873], [-6.044, -3.489, 11.871], [-4.531, -0.873, 11.871], [-10.579, -0.873, 11.87], [-1.508, -0.873, 11.874], [-6.045, 1.743, 11.872], [-10.579, -2.617, 10.265], [-9.066, 0.002, 10.267], [-7.555, -2.616, 10.265], [-6.045, 0.001, 10.267], [-4.533, -2.617, 10.266], [-3.021, 0.0, 10.265], [0.001, 0.0, 10.267], [-4.534, 0.872, 8.652], [-9.068, -1.745, 8.652], [-7.556, -4.363, 8.652], [-6.045, -1.745, 8.652], [-12.09, -1.745, 8.652], [-3.022, -1.745, 8.652], [-7.556, 0.872, 8.652], [-9.068, -3.49, 8.652], [-7.556, -0.872, 8.652], [-6.045, -3.49, 8.652], [-4.534, -0.872, 8.652], [-10.579, -0.872, 8.652], [-1.511, -0.872, 8.652], [-6.045, 1.745, 8.652], [-10.579, -2.618, 6.996], [-9.068, -0.0, 6.996], [-7.556, -2.618, 6.996], [-6.045, 0.0, 6.996], [-4.534, -2.618, 6.996], [-3.022, 0.0, 6.996], [0.0, 0.0, 6.996], [-4.534, 0.872, 5.5], [-9.068, -1.745, 5.5], [-7.556, -4.363, 5.5], [-6.045, -1.745, 5.5], [-12.09, -1.745, 5.5], [-3.022, -1.745, 5.5], [-7.556, 0.872, 5.5], [-9.068, -3.49, 5.5], [-7.556, -0.873, 5.5], [-6.045, -3.49, 5.5], [-4.534, -0.873, 5.5], [-10.579, -0.873, 5.5], [-1.511, -0.873, 5.5], [-6.045, 1.745, 5.5], [-15.078, 1.829, 15.777], [-11.914, 1.703, 15.721], [-13.625, 4.346, 15.786], [-9.024, 1.715, 15.788], [-16.621, -0.859, 15.804], [-10.651, -1.009, 15.743], [-13.688, -0.745, 15.716], [-15.517, 0.558, 18.198], [-10.318, 0.039, 18.217], [-12.832, 1.744, 18.245], [-15.085, 3.615, 18.172], [-9.911, 2.905, 18.19], [-18.264, -0.456, 18.188], [-13.009, -1.299, 18.252], [-14.86, -0.986, 20.511], [-17.235, 0.884, 20.511], [-12.054, 0.136, 20.511], [-14.429, 2.006, 20.511], [-9.247, 1.258, 20.511], [-11.622, 3.128, 20.511], [-6.44, 2.38, 20.511], [-16.156, 2.255, 22.864], [-10.974, 1.507, 22.864], [-13.349, 3.377, 22.864], [-8.168, 2.629, 22.864], [-16.588, -0.737, 22.864], [-11.406, -1.484, 22.864], [-13.781, 0.385, 22.864]]}, "structure_relaxed_by_DFT": {"cell_angstrom": [[-7.556, 2.618, 0.0], [-6.045, -5.235, 0.0], [0.0, 0.0, 28.364]], "elements": ["Ti", "Ti", "Ti", "Ti", "Ti", "Ti", "Ti", "B", "B", "B", "B", "B", "B", "B", "B", "B", "B", "B", "B", "B", "B", "Ti", "Ti", "Ti", "Ti", "Ti", "Ti", "Ti", "B", "B", "B", "B", "B", "B", "B", "B", "B", "B", "B", "B", "B", "B", "Ti", "Ti", "Ti", "Ti", "Ti", "Ti", "Ti", "B", "B", "B", "B", "B", "B", "B", "B", "B", "B", "B", "B", "B", "B", "Ag", "Ag", "Ag", "Ag", "Ag", "Ag", "Ag", "Ag", "Ag", "Ag", "Ag", "Ag", "Ag", "Ag", "Ag", "Ag", "Ag", "Ag", "Ag", "Ag", "Ag", "Ag", "Ag", "Ag", "Ag", "Ag", "Ag", "Ag"], "positions_angstrom": [[-10.58, -2.63, 13.412], [-9.074, -0.005, 13.43], [-7.57, -2.61, 13.41], [-6.04, -0.002, 13.425], [-4.535, -2.62, 13.417], [-3.012, 0.008, 13.413], [-7.558, 2.619, 13.428], [-4.535, 0.87, 11.887], [-9.071, -1.744, 11.887], [-7.556, -4.362, 11.887], [-6.046, -1.744, 11.89], [-12.093, -1.747, 11.89], [-3.023, -1.746, 11.891], [-7.558, 0.872, 11.894], [-9.068, -3.49, 11.871], [-7.557, -0.871, 11.877], [-6.046, -3.49, 11.876], [-4.532, -0.874, 11.876], [-10.58, -0.874, 11.876], [-1.51, -0.874, 11.878], [-6.047, 1.743, 11.877], [-10.58, -2.618, 10.267], [-9.068, 0.0, 10.27], [-7.556, -2.617, 10.268], [-6.046, -0.0, 10.269], [-4.534, -2.618, 10.269], [-3.022, -0.001, 10.268], [-0.0, -0.001, 10.269], [-4.534, 0.872, 8.652], [-9.068, -1.745, 8.652], [-7.556, -4.363, 8.652], [-6.045, -1.745, 8.652], [-12.09, -1.745, 8.652], [-3.022, -1.745, 8.652], [-7.556, 0.872, 8.652], [-9.068, -3.49, 8.652], [-7.556, -0.872, 8.652], [-6.045, -3.49, 8.652], [-4.534, -0.872, 8.652], [-10.579, -0.872, 8.652], [-1.511, -0.872, 8.652], [-6.045, 1.745, 8.652], [-10.579, -2.618, 6.996], [-9.068, 0.0, 6.996], [-7.556, -2.618, 6.996], [-6.045, 0.0, 6.996], [-4.534, -2.618, 6.996], [-3.022, 0.0, 6.996], [0.0, 0.0, 6.996], [-4.534, 0.872, 5.5], [-9.068, -1.745, 5.5], [-7.556, -4.363, 5.5], [-6.045, -1.745, 5.5], [-12.09, -1.745, 5.5], [-3.022, -1.745, 5.5], [-7.556, 0.872, 5.5], [-9.068, -3.49, 5.5], [-7.556, -0.873, 5.5], [-6.045, -3.49, 5.5], [-4.534, -0.873, 5.5], [-10.579, -0.873, 5.5], [-1.511, -0.873, 5.5], [-6.045, 1.745, 5.5], [-15.066, 1.832, 15.708], [-11.945, 1.731, 15.64], [-13.645, 4.369, 15.714], [-9.048, 1.7, 15.72], [-16.625, -0.843, 15.726], [-10.658, -0.988, 15.666], [-13.696, -0.763, 15.637], [-15.522, 0.55, 18.097], [-10.313, 0.035, 18.125], [-12.835, 1.729, 18.152], [-15.085, 3.61, 18.073], [-9.916, 2.905, 18.092], [-18.267, -0.465, 18.088], [-13.005, -1.306, 18.151], [-14.86, -0.981, 20.361], [-17.235, 0.889, 20.361], [-12.053, 0.141, 20.361], [-14.428, 2.011, 20.361], [-9.247, 1.263, 20.361], [-11.622, 3.133, 20.361], [-6.44, 2.385, 20.361], [-16.155, 2.26, 22.714], [-10.974, 1.512, 22.714], [-13.349, 3.382, 22.714], [-8.167, 2.634, 22.714], [-16.587, -0.731, 22.714], [-11.406, -1.479, 22.714], [-13.781, 0.39, 22.714]]}, "work_of_adhesion_is_capped": "The calculated work to part is larger than the metal's own work of cohesion, so the work of adhesion is the latter. The work to part is the interface's, and a margin of under about 0.1 J/m² doesn't settle which would break first.", "notes_on_the_results": {"known_limit": "The work to part is the strained film's, while the metal's surface energy is the unstrained one. The contact angle, the cap on the work of adhesion and any interface energy therefore mix the two, and may be biased where the strain changes the film's area by over 5%, as it does in this cell. The size of that bias wasn't calculated. ", "warnings": ["The first layer's atoms have moved sideways against one another by 1.0 Å in rms, so that layer has turned or rearranged under the rest of the film, and the results are for that structure. In PET-MAD this placing takes 3.09 J/m² to part, against a median of 3.08 for all 16.", "Relaxed from where they part, the two sides would give 3.61 J/m². The work to part is less, since a side lies lower when it's relaxed as it was first made."]}, "run_times": ["search of a film's placings with PET-MAD (91 atoms): 85 s on 16 vCPUs (AMD EPYC).", "r²SCAN+rVV10 relaxation of a slab, 5 runs (28 to 91 atoms): 27 to 125 s each on 16 vCPUs (AMD EPYC, Intel Xeon)."]}